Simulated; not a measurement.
{"reaction": "SeHF → Se + HF", "what": "Reductive elimination of H–F from fluorohydridoselenium, in the gas", "about": "Each species is calculated as one uncharged molecule in vacuum, in its lowest form found, whatever its form in a real solid, liquid or vapour. Molecules are chosen to fill series, and some have never been made.", "series": ["Reductive elimination of H–F from MHF, in the gas", "Reductive elimination of H–X from SeHX, in the gas"], "method": {"program": "The DFT code, in Gaussian basis sets, with all electrons and scalar relativity (X2C).", "structures": "Shapes, conformers and spins were searched with the learned potential OrbMol-v2. The lowest few of each spin were then relaxed in PBE0-D3(BJ), which also gave the harmonic vibrations. That used x2c-TZVPPall on C and H, and the energies' basis on other atoms.", "energies": "Single points on those structures, each with a search for lower electronic states, in x2c-TZVPPall (quadruple zeta from K on) with added diffuse functions, and with no counterpoise correction. Open shells are unrestricted, and so is a singlet where that lowers it. Each species has the spin that is lowest in ωB97M-V, which is the main method. ωB97M(2) is a double hybrid.", "CCSD(T)": "On restricted Hartree–Fock orbitals, in x2c-TZVPPall, plus MP2's change on going to x2c-QZVPPall with added diffuse functions. Hf to Hg instead have cc-pwCVTZ-PP and cc-pwCVQZ-PP, with core potentials. The valence is correlated, with any shells just under it, and the rest is frozen. It isn't extrapolated to a complete basis.", "thermal_terms": "An ideal gas at 1 bar, of rigid rotors with PBE0-D3(BJ)'s unscaled harmonic vibrations. The entropy of modes under about 100 cm⁻¹ is damped by Grimme's formula. Only one conformer counts, so entropies and free energies of floppy molecules are rough. All the methods share these terms, and the spin–orbit shift.", "charges_and_bond_orders": "Intrinsic charges and spin populations come from the DFT code's own form of intrinsic atomic orbitals, and bond orders are Wiberg–Mayer indices in similar orbitals.", "spin_orbit_coupling": "Only degenerate radicals' first-order lowering is counted, from their PBE0 orbitals, or for a free atom from the DFT code's built-in PBE atom."}, "check_against_measurements": "This reaction counts as unchecked, as the check had too few cases like it. On 16 measured enthalpies of reductive elimination (of H2, CH4, SiH4 or a halogen, mostly from groups 13 and 14), ωB97M-V is off by a mean of 11 kJ/mol (3.7%), and passes the marks that were set beforehand.", "check_of_the_search": "Of 139 random reactions that were searched again, with 2.5 times the effort and other random starts, 0 of 263 species and 2 of 32 saddles came out over 4 kJ/mol lower. The largest fall in a barrier was 41 kJ/mol (13%). The reaction enthalpies moved by a mean of 0.1 kJ/mol (0.04%). That leaves out 1 whose repeat hadn't ended.", "doubts": ["Some of these results are doubtful; see the notes after them."], "products_less_reactants": {"enthalpy_at_298_K_kJ_per_mol": {"ωB97M-V": 71.4, "PBE0-D3(BJ)": 75.5, "r²SCAN-D4": 82.0, "ωB97M(2)": 75.2, "CCSD(T)": 58.4}, "agreement": "The 5 values agree on its sign. They span 24 kJ/mol, or 33% of ωB97M-V's.", "its_parts_kJ_per_mol": {"ωB97M-V electronic energy": 77.9, "spin–orbit shift": -12.1, "PBE0-D3(BJ) zero-point energy": 1.2, "heating to 298 K": 4.5}, "PBE0-D3(BJ)_entropy_at_298_K_J_per_mol_K": 98, "ωB97M-V_Gibbs_energy_at_1_bar_kJ_per_mol": {"298 K": 42, "500 K": 22, "700 K": 1}, "D3(BJ)_dispersion's_part_of_PBE0's_value_kJ_per_mol": 1.9}, "barrier": {"path": "One step, in the reactant's spin, in which a hydrogen moves from the centre to the ligand, which leaves. No other mechanism was searched, and one may be faster. No saddle in the product's spin was searched, nor the crossing to it, so the real rate may be higher or lower by powers of ten.", "search": "It's the lowest found in 16 tries with the learned potential OrbMol-v2, refined in PBE0-D3(BJ). It was followed downhill to both sides in PBE0-D3(BJ) too.", "check_against_measurements": "This reaction counts as unchecked, as the check had too few cases like it. A check on 9 measured activation energies (of β-hydride elimination from alkyls of B, Al and Ga, and of the decay of SiH4, Si2H6 and GeH4) missed its marks, as only 5 gave a saddle in PBE0. With ωB97M-V added for such saddles, 9 of the same cases give one, and ωB97M-V is off by a mean of 10 kJ/mol (6.3%), and most on Si2H6, whose saddle lies under its products. Its changes between like molecules are 83% off, and too few are clear for a verdict.", "notes": ["The saddle is a singlet, and leads to products of that spin or to their complex. Reaching the triplet product needs a change of spin, and a saddle in that spin may lie lower."], "from_the_separate_reactants_to_the_saddle_without_tunnelling": {"enthalpy_at_298_K_kJ_per_mol": {"ωB97M-V": 202.9, "PBE0-D3(BJ)": 197.2, "r²SCAN-D4": 186.3, "ωB97M(2)": 205.0, "CCSD(T)": 198.6}, "agreement": "The 5 values agree on its sign. They span 19 kJ/mol, or 9% of ωB97M-V's.", "its_parts_kJ_per_mol": {"ωB97M-V electronic energy": 212.1, "spin–orbit shift": 0.0, "PBE0-D3(BJ) zero-point energy": -9.6, "heating to 298 K": 0.4}, "PBE0-D3(BJ)_entropy_at_298_K_J_per_mol_K": 2, "ωB97M-V_Gibbs_energy_at_1_bar_kJ_per_mol": {"298 K": 202, "500 K": 202, "700 K": 202}, "D3(BJ)_dispersion's_part_of_PBE0's_value_kJ_per_mol": 0.0}, "saddle_in_PBE0-D3(BJ)": {"imaginary_wavenumber_cm⁻¹": 1432, "breaking": [{"bond": "Se–H", "length_Å": 1.604, "order": 0.61}, {"bond": "Se–F", "length_Å": 2.063, "order": 0.62}], "forming": [{"bond": "F–H", "length_Å": 1.239, "order": 0.28}], "moving_hydrogen's_intrinsic_charge_e": 0.32, "centre's_intrinsic_charge_e": 0.13, "atoms_Å": "Se 0.000 0.000 0.000; H -0.154 -1.322 0.894; F -1.349 -1.087 1.120"}}, "rates": {"method": "Transition-state theory for this one path, with no tunnelling or recrossing. It's capped where the step or its reverse would outrun the collisions of hard spheres 5 Å across. No saddle in the product's spin was searched, nor the crossing to it, so the real rate may be higher or lower by powers of ten. It's the forward rate alone, in the high-pressure limit, so a small molecule at a reactor's pressure can be far slower, and a surface far faster. The rates aren't checked against measurements, and an error of 10 kJ/mol changes one 8-fold at 300 °C. The methods share their entropies, whose error can be tenfold too, and isn't in the spread.", "200 °C": {"log10_of_the_rate_per_s": {"ωB97M-V": -9.3, "PBE0-D3(BJ)": -8.7, "r²SCAN-D4": -7.5, "ωB97M(2)": -9.6, "CCSD(T)": -8.9}, "spread_across_methods_in_powers_of_ten": 2.1, "in_ωB97M-V": {"set_by": "the saddle", "ΔH_kJ_per_mol": 203, "log10_of_the_prefactor_of_exp(−ΔH/RT)_per_s": 13.0}}, "300 °C": {"log10_of_the_rate_per_s": {"ωB97M-V": -5.3, "PBE0-D3(BJ)": -4.8, "r²SCAN-D4": -3.8, "ωB97M(2)": -5.5, "CCSD(T)": -5.0}, "spread_across_methods_in_powers_of_ten": 1.7, "in_ωB97M-V": {"set_by": "the saddle", "ΔH_kJ_per_mol": 202, "log10_of_the_prefactor_of_exp(−ΔH/RT)_per_s": 13.1}}, "400 °C": {"log10_of_the_rate_per_s": {"ωB97M-V": -2.5, "PBE0-D3(BJ)": -2.1, "r²SCAN-D4": -1.3, "ωB97M(2)": -2.7, "CCSD(T)": -2.2}, "spread_across_methods_in_powers_of_ten": 1.4, "in_ωB97M-V": {"set_by": "the saddle", "ΔH_kJ_per_mol": 202, "log10_of_the_prefactor_of_exp(−ΔH/RT)_per_s": 13.1}}}, "species": [{"species": "SeHF", "name": "fluorohydridoselenium", "formula": "HFSe", "spin": "singlet", "starts_relaxed": {"by the learned potential": 8, "by DFT, until clearly higher": 3}, "in_PBE0-D3(BJ)": {"bonds_to_the_centre": [{"ligand": "H", "count": 1, "distances_Å": {"Se–H": 1.472}, "bond_order": 0.97, "relaxed_force_constant_N_per_m": 338, "ligand's_intrinsic_charge_e": 0.08}, {"ligand": "F", "count": 1, "distances_Å": {"Se–F": 1.753}, "bond_order": 0.76, "relaxed_force_constant_N_per_m": 416, "ligand's_intrinsic_charge_e": -0.48}], "angles_degrees": {"F–Se–H": [94]}, "centre's_charge_e": {"intrinsic": 0.4, "Bader": 0.7}, "dipole_moment_D": 1.78, "highest_filled_level_eV": -7.18, "orbital_gap_eV": 4.96, "zero_point_energy_kJ_per_mol": 23.6, "entropy_at_298_K_J_per_mol_K": 252, "strongest_harmonic_infrared_bands_[cm⁻¹,km/mol]": [[678, 63], [865, 4], [2403, 14]], "atoms_Å": "Se 0.000 0.000 0.000; H 0.669 -1.196 0.537; F -1.582 -0.446 0.609"}}, {"species": "Se", "name": "selenium atom", "formula": "Se", "spin": "triplet", "⟨S²⟩_in_ωB97M-V": 2.003, "spins_tried": ["singlet", "triplet"], "electronic_energies_of_other_low_spins_over_this_one_kJ_per_mol": {"broken-symmetry singlet (a mixture of spins, with ⟨S²⟩ = 1.01 in ωB97M-V)": {"ωB97M-V": 37.3, "PBE0-D3(BJ)": 37.9, "r²SCAN-D4": 34.9, "ωB97M(2)": 42.4}}, "in_PBE0-D3(BJ)": {"centre's_intrinsic_spin_population": 2.0, "dipole_moment_D": 0.0, "highest_filled_level_eV": -6.86, "orbital_gap_eV": 2.66, "zero_point_energy_kJ_per_mol": 0.0, "entropy_at_298_K_J_per_mol_K": 177, "atoms_Å": "Se 0.000 0.000 0.000"}}, {"species": "HF", "name": "hydrogen fluoride", "formula": "HF", "smiles": "F", "spin": "singlet"}], "notes_on_the_results": {"doubts": ["In ωB97M-V, the saddle is a mixture of spins (⟨S²⟩ is 0.14, against 0.00 for a pure singlet), and its energy isn't corrected for that."]}, "run_times": ["search over shapes, conformers and spins, with the learned potential OrbMol-v2, 2 runs (2 to 3 atoms): 8 to 10 s each on 4 vCPUs (AMD EPYC).", "PBE0-D3(BJ) relaxations and vibrations, in the DFT code, 3 runs (1 to 3 atoms): 4 to 41 s each on 4 vCPUs (AMD EPYC).", "single points in four functionals, with PBE0's charges and bond orders, in the DFT code, 5 runs (1 to 3 atoms): 9 to 54 s each on 4 vCPUs (AMD EPYC).", "CCSD(T) in a triple-zeta basis, and MP2 in a quadruple-zeta one, in the DFT code, 4 runs (1 to 3 atoms): 3 to 10 s each on 4 vCPUs (AMD EPYC).", "search for the saddle point, with the learned potential OrbMol-v2 (3 atoms): 42 s on 4 vCPUs (AMD EPYC).", "PBE0-D3(BJ) saddle search and vibrations, in the DFT code (3 atoms): 105 s on 4 vCPUs (AMD EPYC)."]}